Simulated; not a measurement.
{"formula": "HgCdCl2", "space_group": "R-3m", "property": "Bader charges", "method": {"name": "r²SCAN+rVV10, with Bader's analysis of the density", "program": "our DFT code", "known_error": "In our tests on over 100 crystals, our DFT code's and VASP's mean charges of an element differed by 0.01 e in the median, and by about 0.3 e at most, in perchlorates, where our DFT code's match a calculation with all the electrons."}, "notes": ["A Bader charge is not an oxidation state: in a salt it's usually smaller, and in an alloy it also counts how the atoms share the space.", "Our own script averages the atoms' charges, and gives any maximum of the density on a bond between two like atoms of a non-metal or metalloid to those atoms.", "The values leave out spin–orbit coupling.", "The remaining notes are on the crystal's structure and ground state.", "The gap of a halide in r²SCAN+rVV10 is typically 25 to 35% too narrow, by our tests."], "structure": {"cell": {"a": 3.772, "c": 26.959}, "sites": [["Hg", "3a", 0, 0, 0], ["Cd", "3b", 0, 0, 0.5], ["Cl", "6c", 0, 0, 0.2212]], "relaxed_in": "r²SCAN+rVV10", "starting_structure": "a calculated one from the Alexandria database"}, "values": {"mean_charges_e": {"Hg": 0.02, "Cd": 1.2, "Cl": -0.61}, "mean_basin_volumes_Å3": {"Hg": 39.8, "Cd": 15.5, "Cl": 27.7}}, "ground_state": {"method": "r²SCAN+rVV10", "program": "our DFT code", "energy_above_hull_meV_per_atom": 77, "magnetic_order": "none"}, "notes_on_the_results": {"notes": ["The remaining notes are on the crystal's structure and ground state.", "The crystal's relaxation began in space group C2/m with 4 atoms in the primitive cell, and ended within 0.03 Å of the higher symmetry of space group R-3m."]}, "run_times": {"this_property": ["Our DFT code, r²SCAN+rVV10 single point with Bader charges (4 atoms, 400 k-points): 15 s on 4 vCPUs (Intel Xeon)."]}}